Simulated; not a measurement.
{"formula": "EuTl2", "space_group": "P6_3/mmc", "property": "magnetic moments under pressure", "method": {"name": "r²SCAN, from cells of slightly less and more volume with the shape and atoms relaxed, at 0 K", "program": "dft", "known_error": "In our tests of r²SCAN on three strongly magnetic metals, the net moment's fall with pressure was within 12% of the measured one in two of them, but three times too small in YFe₂, and in 29 crystals whose d ln m/d ln V was 1 or more, another meta-GGA found no magnetic order in half, and typically differed by a factor of two in the rest."}, "notes": ["The values leave out spin–orbit coupling.", "The remaining notes are on the crystal's structure and ground state.", "r²SCAN puts Eu's filled 4f levels too high, which narrows the gap of a compound of divalent Eu or closes it, and its volume can be 5% too small.", "r²SCAN can choose the wrong magnetic order in a metal."], "caution": "The crystal's structure or ground state is in some doubt; see the notes after the results.", "values": {"log_moment_slope_with_log_volume": 0.01, "hydrostatic_bulk_modulus_GPa": 35.4}, "structure": {"cell": {"a": 5.083, "c": 8.076}, "sites": [["Eu", "2b", 0, 0, 0.25], ["Tl", "4f", "1/3", "2/3", 0.0487]], "relaxed_in": "r²SCAN", "starting_structure": "a measured one from the Crystallography Open Database"}, "ground_state": {"method": "r²SCAN", "program": "dft", "energy_above_hull_meV_per_atom": 0, "magnetic_order": "antiferromagnetic"}, "notes_on_the_results": {"notes": ["With 2% less and more volume (steps of 0.02 in ln V), and the shape and atoms relaxed, in the same magnetic order, the pressure changes by +0.74 and −0.67 GPa, which is a bulk modulus of 35.4 GPa. Each 1% of volume changes a by 0.23% and c by 0.55%.", "The integral of the spin density's size, which is 2.42 μB per atom, changes by −0.01% when squeezed and by +0.01% when stretched, so d ln m/d ln V is 0.01.", "The remaining notes are on the crystal's structure and ground state.", "Learned potentials relaxed some other structures of this formula and put them higher, and DFT didn't calculate them, so one may still be lower.", "Spin–orbit coupling takes the ground state's density of states at the Fermi level from 0.20 to 0.26 per eV per atom."]}, "run_times": {"this_property": ["r²SCAN relaxation in a fixed cell, 6 runs (12 atoms, 240 k-points, spin-polarised): from 23 s (1 step) to 38 s (3 steps) on 16 vCPUs (AMD EPYC), summing to 3.1 min."]}}